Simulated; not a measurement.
{"formula": "K5I4Cl", "space_group": "Immm", "property": "refractive index and optical absorption", "method": {"name": "r²SCAN+rVV10 by independent particles, moved to HSE06's gap, without excitons, local fields, phonons or spin–orbit coupling", "program": "dft", "known_error": "In our tests on 54 crystals with direct gaps over 1.2 eV, it missed the refractive index measured below the gap by 3% on average, while Abbe numbers were about a quarter too high, and absorption near the edge was often only half the measured."}, "notes": ["If p, d or f levels of I form a band edge, spin–orbit coupling mixes them, which can shrink the spread between polarisations.", "The onsets rest on HSE06's gap, which is too narrow in such halides, and leave out excitons, which lower a real edge and so take back part of that error. In our tests on five, that gap lay from 1.5 eV under the measured edge of absorption to 0.3 above it.", "The remaining notes are on the crystal's structure and ground state.", "The gap of a halide in r²SCAN+rVV10 is typically 25 to 35% too narrow, by our tests.", "With spin–orbit coupling a gap in r²SCAN+rVV10 is usually too narrow, so it needn't be nearer the real one than the gap without."], "caution": "Some of these results are doubtful; see the notes after them.", "values": {"refractive_index_at_long_wavelengths": 1.7, "electronic_permittivity": 2.88, "refractive_index_at_589_nm": 1.73, "refractive_index_at_589_nm_by_polarisation": {"along a": 1.73, "along b": 1.73, "along c": 1.74}, "birefringence_at_long_wavelengths": 0.004, "birefringence_at_589_nm": 0.005, "abbe_number": 29, "onset_of_direct_absorption_at_1_per_μm_eV": 5.07, "onset_above_band_gap_eV": 0.09, "onset_of_direct_absorption_at_10_per_μm_eV": 6.06, "direct_absorption_at_589_nm_per_μm": 0, "efficiency_of_an_ideal_solar_cell_0.5_μm_thick_by_direct_absorption_percent": 0.0}, "structure": {"cell": {"a": 4.819, "b": 6.893, "c": 24.328}, "sites": [["K", "2a", 0, 0, 0], ["K", "4i", 0, 0, 0.2035], ["K", "4i", 0, 0, 0.4132], ["I", "4j", 0.5, 0, 0.0999], ["I", "4j", 0.5, 0, 0.3068], ["Cl", "2d", 0.5, 0, 0.5]], "relaxed_in": "r²SCAN+rVV10", "starting_structure": "a calculated one from the Alexandria database"}, "ground_state": {"method": "r²SCAN+rVV10", "program": "dft", "energy_above_hull_meV_per_atom": 17, "magnetic_order": "none"}, "notes_on_the_results": {"notes": ["Every transition is moved up by 0.48 eV, which makes the least direct gap 4.98 eV, as in HSE06. That is also its band gap.", "The transition across r²SCAN+rVV10's least direct gap, at Γ, is allowed: its Kane energy 2|p|²/m is 2.04 eV, as a mean over polarisations (6.1 along a, 0.00 along b and 0.00 along c). Another strong transition lies only 0.09 eV higher, and isn't counted.", "Some polarisation reaches 1 per μm at 5.00 eV, and at 5.19 eV all of them do, a spread of 0.19 eV. By axis, it is first reached at 5.00 eV along a, 5.09 eV along b and 5.19 eV along c.", "Up to 12 eV, the mean ε₂, smoothed by 0.1 eV, has peaks of 5.3 at 7.1 eV and 5.2 at 9.1 eV.", "Spin–orbit coupling, which is left out, narrows the least direct gap by 0.30 eV, and may move the onsets by as much."]}, "run_times": {"this_property": ["HSE06 single point with band energies (10 atoms, 15 k-points, bands at 5 k-points): 15 s on 16 vCPUs (Intel Xeon).", "r²SCAN+rVV10 single point with independent-particle optics (10 atoms, 40 k-points, 20-point k-mesh for the optics, 128 bands, k·p interpolation between the k-points): 93 s on 4 vCPUs (Intel Xeon).", "r²SCAN+rVV10 single point with independent-particle optics (10 atoms, 40 k-points, 1 k-point for the optics, 31 empty bands): 47 s on 4 vCPUs (Intel Xeon).", "Together these used 13 vCPU-minutes."]}}